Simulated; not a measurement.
{"formula": "Zr2Ga", "space_group": "I4/mcm", "property": "relaxed structure and ground state", "method": {"name": "PBEsol", "program": "dft", "in_general": "The crystal is relaxed with density functional theory in a plane-wave PAW code, using PBEsol, a GGA functional, with spin. DFT starts from a learned potential's guess (PET-MAD or PET-OMat) where that lies near the starting structure, and from the starting structure too where the guess goes far. A few collinear magnetic orders are tried wherever a moment survives, and the relaxation keeps the starting symmetry unless such an order lowers it. All this is at 0 K, for perfectly ordered crystals, without zero-point energy, spin–orbit coupling, a Hubbard U or long-range dispersion forces."}, "structure": {"cell": {"a": 6.62, "c": 5.397}, "sites": [["Zr", "8h", 0.1536, 0.6536, 0], ["Ga", "4a", 0, 0, 0.25]], "relaxed_in": "PBEsol", "starting_structure": "a measured one from the Crystallography Open Database", "before_relaxation": {"space_group": "I4/mcm", "cell": {"a": 6.708, "c": 5.437}, "sites": [["Zr", "8h", 0.1543, 0.6543, 0], ["Ga", "4a", 0, 0, 0.25]]}}, "values": {"volume_Å3_per_atom": 19.71, "density_g_per_cm3": 7.08, "formation_energy_eV_per_atom": -0.508, "band_gap_eV": 0.0, "magnetic_order": "none"}, "measured": ["Measured at an unlisted temperature: a = 6.708 Å and c = 5.437 Å (Havinga et al., Journal of the Less-Common Metals 27, 169, 1972; COD 1524521). The relaxed volume is 3.3% smaller. In the measured cell, the relaxed fractional coordinates put every atom within 0.01 Å of its measured place."], "notes_on_the_results": {"notes": ["Relaxed Zr₂Ga: space group I4/mcm, 6 atoms in the primitive cell, 19.71 Å³ per atom, 7.08 g/cm³", "Neighbours: Zr has 4 Ga at 2.85 Å and 11 Zr (1 at 2.88 and 10 at 3.25 to 3.55 Å). Ga has 2 Ga at 2.70 Å and 8 Zr at 2.85 Å.", "Formation energy: −0.508 eV per atom, from hcp Zr (space group P6_3/mmc) and α-Ga (space group Cmce).", "Magnetism: no moments. No lower state came from starting with parallel or opposed spins.", "Band gap (PBEsol): none, so it is a metal. The density of states at the Fermi level, averaged over about 0.1 eV, is 0.89 per eV per atom."]}, "run_times": {"this_calculation": ["PBEsol single point, 16 runs: from 3 s (6 atoms, 96 k-points, spin-polarised) to 21 s (12 atoms, 128 k-points, spin-polarised, light settings) on 4 vCPUs, summing to 2.5 min.", "PBEsol relaxation, 2 runs (6 atoms): 7 s (9×9×9 k-mesh, 4 steps) and 10 s (7×7×7 k-mesh, 6 steps) on 4 vCPUs (AMD EPYC).", "PBEsol single point with band energies (6 atoms, 360 k-points, bands at 163 k-points): 6 s on 4 vCPUs (AMD EPYC).", "Together these used 12 vCPU-minutes."]}}